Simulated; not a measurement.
{"formula": "WTe2", "space_group": "P-6m2", "property": "phonon spectrum", "method": {"name": "harmonic phonons by finite displacements in r²SCAN+rVV10", "program": "Our DFT code for the forces and phonopy 4.13 for the interpolation, with our own scripts for the force constants and sums", "known_error": "In our tests of r²SCAN, 11 of 136 crystals with a measured structure had an imaginary mode, and in 7 crystals whose lowest mode was at 20i to 73i cm⁻¹, VASP's lay within 9 cm⁻¹ of it."}, "notes": ["The force constants are from frozen waves at 4 distinct wavevectors, on a superlattice that is at least 7 Å across.", "The LO–TO splitting is from Born charges and ε∞ found by perturbation theory in our DFT code with r²SCAN.", "The zone's boundary is listed only where a wave doubles the cell.", "The dispersion's lines are in the reciprocal axes of the conventional cell, and run from Γ up to the wave that doubles the primitive cell. A point with * is interpolated, which is least sure for the lowest branches, and can make a real mode imaginary. At ζ = 0 the longitudinal modes have their shift for that direction. On a superlattice under 10 Å across, a low mode with * can be off by half or more, as one was in our test of HfVGe.", "A negative frequency is an imaginary one.", "The values leave out spin–orbit coupling.", "The remaining notes are on the crystal's structure and ground state.", "Without spin–orbit coupling, a narrow gap in r²SCAN+rVV10 of a compound of Sb, Te, Hg or Tl can be too wide as well as too narrow.", "With spin–orbit coupling a gap in r²SCAN+rVV10 is usually too narrow, so it needn't be nearer the real one than the gap without."], "caution": "Some of these results are doubtful; see the notes after them.", "structure": {"cell": {"a": 3.538, "c": 22.061}, "sites": [["W", "1a", 0, 0, 0], ["W", "2h", "1/3", "2/3", 0.3222], ["Te", "2g", 0, 0, 0.2406], ["Te", "2g", 0, 0, 0.4038], ["Te", "2h", "1/3", "2/3", 0.0816]], "relaxed_in": "r²SCAN+rVV10", "starting_structure": "a calculated one from the Alexandria database"}, "values": {"has_imaginary_modes": true, "most_imaginary_frequency_cm-1": -7, "most_imaginary_at": "A", "highest_frequency_cm-1": 247, "optical_frequencies_at_gamma_cm-1": [6, 6, 19, 19, 25, 28, 123, 123, 124, 124, 124, 124, 181, 181, 183, 200, 200, 200, 200, 200, 200, 245, 247, 247], "frequencies_at_zone_boundary_cm-1": {"A": [-7, -7, 11, 11, 14, 16, 18, 18, 31, 123, 123, 123, 123, 124, 124, 180, 182, 183, 200, 200, 200, 200, 200, 200, 246, 247, 247], "L": [71, 72, 74, 80, 82, 82, 99, 100, 104, 139, 139, 140, 156, 156, 160, 172, 172, 173, 196, 196, 196, 208, 208, 209, 214, 214, 214], "M": [72, 72, 74, 80, 80, 83, 98, 102, 103, 138, 139, 140, 155, 158, 159, 172, 172, 173, 196, 196, 196, 208, 208, 209, 214, 214, 214]}, "dispersion_cm-1": {"(ζ, 0, 0)": {"ζ = 0": [0, 0, 0, 6, 6, 19, 19, 25, 28, 123, 123, 124, 124, 124, 124, 181, 181, 183, 200, 200, 200, 200, 200, 205, 245, 247, 247], "ζ = 1/4*": [50, 50, 53, 61, 63, 64, 72, 73, 74, 131, 132, 132, 147, 149, 150, 166, 166, 167, 198, 198, 198, 211, 211, 212, 228, 229, 229], "ζ = 1/2": [72, 72, 74, 80, 80, 83, 98, 102, 103, 138, 139, 140, 155, 158, 159, 172, 172, 173, 196, 196, 196, 208, 208, 209, 214, 214, 214]}, "(ζ, ζ, 0)": {"ζ = 0": [0, 0, 0, 6, 6, 19, 19, 25, 28, 123, 123, 124, 124, 124, 124, 181, 181, 183, 200, 200, 200, 200, 200, 205, 245, 247, 247], "ζ = 1/3*": [78, 79, 80, 102, 102, 102, 103, 104, 104, 149, 151, 151, 154, 155, 156, 158, 158, 159, 195, 195, 195, 209, 210, 210, 211, 212, 212], "ζ = 1/2": [72, 72, 74, 80, 80, 83, 98, 102, 103, 138, 139, 140, 155, 158, 159, 172, 172, 173, 196, 196, 196, 208, 208, 209, 214, 214, 214]}, "(0, 0, ζ)": {"ζ = 0": [0, 0, 0, 6, 6, 19, 19, 25, 28, 123, 123, 124, 124, 124, 124, 181, 181, 183, 200, 200, 200, 200, 200, 200, 246, 247, 247], "ζ = 1/4*": [-6, -6, 8, 9, 9, 18, 18, 21, 30, 123, 123, 123, 123, 124, 124, 181, 182, 183, 200, 200, 200, 200, 200, 200, 246, 247, 247], "ζ = 1/2": [-7, -7, 11, 11, 14, 16, 18, 18, 31, 123, 123, 123, 123, 124, 124, 180, 182, 183, 200, 200, 200, 200, 200, 200, 246, 247, 247]}}, "density_of_states": {"bin_width_cm-1": 20, "percent_of_modes": [0, 2, 5, 12, 12, 2, 8, 15, 11, 11, 18, 4, 1], "percent_imaginary": "<0.1"}, "mean_frequency_cm-1": null, "zero_point_energy_meV_per_atom": null, "vibrational_entropy_J_per_K_mol_atoms": null, "isochoric_heat_capacity_J_per_K_mol_atoms": null}, "ground_state": {"method": "r²SCAN+rVV10", "program": "our DFT code", "energy_above_hull_meV_per_atom": 42, "magnetic_order": "none"}, "notes_on_the_results": {"notes": ["There are imaginary modes at 1 of the 4 wavevectors that were calculated. The lowest calculated mode is 7i cm⁻¹ at A. It has 58% of its kinetic energy on Te and 42% on W, and moves the atoms mostly perpendicular to c. So the crystal would probably distort at 0 K, unless zero-point motion prevents it. Heat can make such a structure stable, which harmonic phonons can't show.", "The optical frequencies at Γ are without the shift of the longitudinal modes, which takes none above the highest.", "The sums over the modes don't count as values, since they need every mode to be real. With every imaginary mode taken as a real one of the same size, the sums over the zone give a mean frequency of 145 cm⁻¹, a zero-point energy of 27.0 meV per atom, and at 298 K an entropy of 37.1 and a heat capacity of 23.8 J/(K·mol of atoms). The lowest gap in the spectrum runs from 104 to 123 cm⁻¹.", "The remaining notes are on the crystal's structure and ground state.", "The crystal lies 42 meV per atom above another structure of this formula, one from the Materials Project in space group Pmn2_1."]}, "run_times": {"this_property": ["Our DFT code, r²SCAN+rVV10 single point (9 atoms, 200 k-points): 20 s on 4 vCPUs (AMD EPYC).", "Our DFT code, r²SCAN+rVV10 single point, 33 runs: from 13 s (9 atoms, 200 k-points) to 62 s (18 atoms, 100 k-points) on 16 vCPUs (AMD EPYC), summing to 16 min.", "Our DFT code, r²SCAN DFPT permittivity and Born charges with their ground state (9 atoms, 162 k-points, 1,936-point k-mesh for the field's response in a reduced basis): 6.2 min on 16 vCPUs (AMD EPYC).", "phonopy, phonon spectrum and thermal properties from given force constants (9 atoms): 2 s on 4 vCPUs (Intel Xeon).", "phonopy, phonon density of states from given force constants (9 atoms): 2 s on 4 vCPUs (Intel Xeon).", "phonopy, phonon dispersion from given force constants (9 atoms): 1 s on 4 vCPUs (Intel Xeon).", "Together these used 5.9 vCPU-hours."]}}